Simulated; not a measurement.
{"step": "AlH(CH3)* → Al(CH3)* + H*", "face": "Ni₂Al₃(10-11)", "about": "Part of a network of reactions for the thermal atomic layer deposition of Ni2Al3 on itself. The slab was cut from the crystal at rev-vdW-DF2's lattice (a = 4.023, c = 4.895 Å), and is 8.5 Å thick, with its lowest 56% of atoms held and Al outermost. In rev-vdW-DF2 it had the lowest surface energy of 27 endings of 9 low-index faces that aren't polar, each in its smallest cell, at chemical potentials midway between those of the film's equilibria with its two neighbouring solids. In rev-vdW-DF2's tests of this slab with Cl, CO and an adatom, a finer k-mesh than the energies' moved an energy of adsorption by up to 0.01 eV (0.9%), a wider cell (where the site was the same) by 0.01 eV (0.9%), and more held layers by 0.04 eV (2.9%), where the percentages are of those energies' mean size.", "method": "Plane-wave PAW DFT in our DFT code. rev-vdW-DF2 made the structures and vibrations, from starts that learned potentials proposed, and r²SCAN+rVV10, optB88-vdW and RPBE are single points on those structures. optB88-vdW is close kin to rev-vdW-DF2, so their agreement shows little, and RPBE has no dispersion, so it binds large fragments too weakly. A star marks what is adsorbed. Each fragment is alone in its cell on a clean face, where a film that grows is crowded and rough. Energies are electronic, with no zero-point energy unless they say so. The slab is Al60Ni30, with its lowest 50 atoms held, in a cell of 1.21 nm² by 25 Å, with a dipole correction. Its k-mesh is 2×2 shifted for structures and 3×3 for energies, which are extrapolated from a Gaussian smearing of 0.2 eV. Each energy had a search for lower electronic states. rev-vdW-DF2's also tested for a magnet, and the other methods have spin only where it found one. Wavenumbers are with the slab held still, so by the reduced mass the stretch of a bond to one of its atoms is too low, by up to about half where that atom is much the lighter. Reactants and products are each at their lowest found, and apart, from runs that aren't among those timed here. Atoms count as bonded within 1.22 times the sum of their covalent radii plus 0.1 Å, and hollows of different stacking aren't told apart.", "search": "The learned potential PET-MAD began 18 scans and 40 guesses with the bonds half made, and refined the lowest, which it also tried at 24 other places. Another learned potential climbed from 32 copies of the lowest tops. DFT tried 2 of the lowest paths, and a lower one may exist. Moves between sites and conformers are taken to be faster than the step. One calculator jumped between all these structures, which is the likely cause of any warning on its trajectory's energy.", "known_errors": ["Against 15 barriers of small molecules on Ru, Rh, Ir and NiAl, derived from measurements (three are those of functionals that match molecular beams, one of them RPBE), the mean absolute error was 0.41 eV (46% of the mean size) in rev-vdW-DF2, 0.50 (55%) in r²SCAN+rVV10, 0.35 (39%) in optB88-vdW and 0.16 (18%) in RPBE. On average rev-vdW-DF2 put the 7 from the gas 0.56 eV (77%) too low, the 5 splittings on the surface 0.29 eV (31%) too low and the 3 recombinations 0.28 eV (22%) too high. In rev-vdW-DF2, 29 differences between them of over 0.2 eV (0.87 on average) were 58% off, and 86% had the right sign. So rev-vdW-DF2 missed our pass mark (0.2 eV and 25%, with differences under 50% off and 85% right in sign). RPBE met it. Trends between faces are barely tested. No measured case had a halogen, a precursor or a large ligand, or was on Mo or a silicide.", "In all 26 whole reactions that were checked against tabulated enthalpies (of metal halides, carbonyls and RuO₄), all four methods put the way from the gaseous precursor to the film too far uphill, by a mean 1.6 to 1.9 eV a molecule (47% to 57% of the mean size). Their spread doesn't show this error, and how it's shared among the steps is unknown.", "A random 162 steps were searched again on PET-MAD alone, about three times as hard and from another seed. In rev-vdW-DF2 its top was over 0.1 eV lower (about 14% of a typical barrier) in 24, and that much higher in 11. Only 10 of the lower ones were converged saddles that lead to the products, and those were at most 0.5 eV lower.", "As a test of the program alone, VASP made r²SCAN+rVV10 single points on the same structures for 1099 steps of smaller fragments without spin. Its barriers differed from our DFT code's by a mean 0.004 eV (0.6% of their mean size), and by at most 0.03."], "outcome": "The top is a saddle that was converged on DFT's forces, with a negative curvature along its mode. DFT relaxations from its two sides gave the structures before and after it. Those could stop at 0.05 eV/Å, so either may be a shelf and no true minimum.", "top_above_the_reactants_eV": {"rev-vdW-DF2": 0.25, "r²SCAN+rVV10": 0.27, "optB88-vdW": 0.23, "RPBE": 0.27, "range": "0.04 eV, 16% of their mean size (0.04 eV without RPBE)"}, "reaction_energy_eV": {"rev-vdW-DF2": -0.14, "r²SCAN+rVV10": -0.17, "optB88-vdW": -0.17, "RPBE": -0.13, "range": "0.04 eV, 26% of their mean size (0.03 eV without RPBE)", "signs": "agree"}, "rates": {"about": "By transition-state theory, at kT/h over the highest in free energy of the top and the two sides, with no tunnelling, diffusion or count of equivalent paths. Where two fragments meet, a constant is per site, and is to be multiplied by both coverages. The adsorbate's atoms vibrate harmonically on a rigid slab, with imaginary modes and those under 50 cm⁻¹ raised to that, which understates the entropy of what is loosely bound.", "°C": [200, 300, 400], "forward": {"rev-vdW-DF2_zero_point_change_to_the_top_eV": -0.05, "rev-vdW-DF2_prefactor_over_the_top_at_300_°C_per_s": "7.0e+12", "log10_rate_constant_per_s": {"rev-vdW-DF2": [10.6, 11.1, 11.4], "r²SCAN+rVV10": [10.4, 10.9, 11.2], "optB88-vdW": [10.8, 11.2, 11.5], "RPBE": [10.4, 10.9, 11.2], "range": [0.4, 0.3, 0.3], "range_without_RPBE": [0.4, 0.3, 0.3]}}, "backward": {"rev-vdW-DF2_zero_point_change_to_the_top_eV": -0.04, "rev-vdW-DF2_prefactor_over_the_top_at_300_°C_per_s": "8.4e+12", "log10_rate_constant_per_s": {"rev-vdW-DF2": [9.1, 9.8, 10.3], "r²SCAN+rVV10": [8.6, 9.4, 9.9], "optB88-vdW": [9.0, 9.7, 10.2], "RPBE": [9.0, 9.7, 10.2], "range": [0.5, 0.4, 0.4], "range_without_RPBE": [0.5, 0.4, 0.4]}}}, "in_rev-vdW-DF2": {"apart": {"AlH(CH3)*": "Al to 4 Al; H to 1 Al", "Al(CH3)*": "Al to 4 Al", "H*": "H to 1 Al"}, "along_the_path": {"before": {"eV_against_the_top_on_the_structures_mesh": -0.23, "parting_Al1–H6_Å": 1.82, "bonded": "Al to 4 Al; H to 1 Al"}, "top": {"eV_against_the_top_on_the_structures_mesh": 0.0, "parting_Al1–H6_Å": 3.01, "bonded": "Al to 4 Al; H to 1 Al"}, "after": {"eV_against_the_top_on_the_structures_mesh": -0.17, "parting_Al1–H6_Å": 3.48, "bonded": "Al to 4 Al; H to 2 Al"}}, "at_the_top": {"bonds_to_the_slab_Å": {"Al1–Al(s)": [2.56, 2.66, 2.67, 2.75], "H6–Al(s)": [1.67]}, "own_bonds_Å": {"Al1–C2": 1.97, "C2–H3": 1.1, "C2–H4": 1.1, "C2–H5": 1.1}, "bader_charge_e": "not given, as its basins were doubtful", "work_function_eV": {"clean": 3.87, "with_it": 4.16}, "largest_move_of_a_slab_atom_Å": 0.44, "wavenumbers_cm-1": "281i 50i 61 74 163 177 218 520 621 639 648 1157 1398 1398 1509 2945 3023 3025", "structure_Å": "Al1 0.00 0.00 1.92; C2 0.17 0.29 3.86; H3 -0.54 1.06 4.20; H4 1.19 0.62 4.11; H5 -0.04 -0.64 4.42; H6 1.10 2.79 1.66; Al(s) 1.73 -0.86 0.08; Al(s) -1.52 1.08 0.02; Al(s) 1.11 1.89 0.26; Al(s) -0.93 -1.64 0.19"}}, "run_times": ["a search for a fragment's poses with the learned potential PET-MAD (96 atoms): 416 s on 16 vCPUs (Intel Xeon).", "a search for a step's saddles with the learned potential PET-MAD (96 atoms): 912 s on 16 vCPUs (Intel Xeon).", "rev-vdW-DF2 search for a saddle and its ends in our DFT code, with the learned potential PET-MAD choosing the steps (96 atoms): 689 s on 16 vCPUs (Intel Xeon).", "rev-vdW-DF2 relaxation of a slab in our DFT code (90 atoms): 31 s on 16 vCPUs (AMD EPYC).", "rev-vdW-DF2 single point on a slab in our DFT code, with a search for lower electronic states, 3 runs (90 to 96 atoms): 43 to 905 s each on 16 vCPUs (Intel Xeon).", "r²SCAN+rVV10 single point on a slab in our DFT code, with a search for lower electronic states, 2 runs (90 to 96 atoms): 135 to 138 s each on 16 vCPUs (AMD EPYC).", "optB88-vdW single point on a slab in our DFT code, with a search for lower electronic states, 2 runs (90 to 96 atoms): 32 to 74 s each on 16 vCPUs (AMD EPYC, Intel Xeon).", "RPBE single point on a slab in our DFT code, with a search for lower electronic states, 2 runs (90 to 96 atoms): 42 to 52 s each on 16 vCPUs (AMD EPYC, Intel Xeon).", "searches for saddles and their ends with a learned potential, and not DFT (96 atoms): 17 s on one shared H100.", "rev-vdW-DF2 force constants of an adsorbate by finite differences in our DFT code (96 atoms): 616 s on 16 vCPUs (AMD EPYC)."]}